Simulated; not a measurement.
{"formula": "Na2CaZrSi2O7F2", "space_group": "P2_1/c", "property": "point defect", "of": {"defect": "F vacancy", "site": ["F", "4e", 0.1331, 0.611, 0.5168]}, "method": {"name": "DD-RSH-CAM supercell at one k-point, with the atoms held where r²SCAN left them after a search in PBEsol, and corrected for its size", "program": "VASP 6.6.1, with our DFT code for the band gap and the permittivities, and pydefect 0.10.1 for the correction", "known_error": "Seven anion vacancies' levels were 0.2 eV from measured ones on average."}, "notes": ["VASP then ran DD-RSH-CAM on three of the defect's structures and on the perfect cell, with the atoms held. Those are the states that were stable in r²SCAN or might become so, and the hybrid hasn't tested any other charge. The valence-band top is the perfect cell's highest level, moved by r²SCAN's step from its k-point to the true top, and the gap of 9.5 eV is DD-RSH-CAM's by our DFT code. DD-RSH-CAM's share of exact exchange falls from 100% at short range to 37% at long range, which is the inverse of the crystal's electronic permittivity, and is half way between at 0.4 Å. Where a band edge is made of d levels whose shell isn't full, DD-RSH-CAM's gap can be far too wide: by 1 to 3 eV in the monoxides from MnO to NiO (Liu et al., 2020, J. Phys.: Condens. Matter 32, 015502). In our tests it is 0.7 eV too wide in TiO₂, whose shell is empty, and in LiCoO₂, whose cobalt has no moment, it is 6.5 eV where HSE06 gives 4.2.", "The remaining notes are on the crystal's structure and ground state.", "The gap in r²SCAN is typically 20 to 30% too narrow, by our tests."], "caution": "Some of these results are doubtful; see the notes after them.", "structure": {"cell": {"a": 7.276, "b": 10.495, "c": 10.018, "beta": 89.93}, "sites": [["Na", "4e", 0.1139, 0.0743, 0.1182], ["Na", "4e", 0.3721, 0.5648, 0.3781], ["Ca", "4e", 0.1278, 0.7017, 0.1076], ["Zr", "4e", 0.3735, 0.197, 0.3892], ["Si", "4e", 0.097, 0.1193, 0.6697], ["Si", "4e", 0.3457, 0.6203, 0.8345], ["O", "4e", 0.1253, 0.6507, 0.8382], ["O", "4e", 0.1343, 0.5194, 0.226], ["O", "4e", 0.1625, 0.143, 0.5156], ["O", "4e", 0.1666, 0.2363, 0.7648], ["O", "4e", 0.381, 0.0245, 0.2861], ["O", "4e", 0.4126, 0.6464, 0.9859], ["O", "4e", 0.4221, 0.7285, 0.7333], ["F", "4e", 0.1331, 0.611, 0.5168], ["F", "4e", 0.3742, 0.1267, 0.9879]], "relaxed_in": "r²SCAN", "starting_structure": "a measured one from the Crystallography Open Database"}, "values": {"host_band_gap_eV": 9.47, "stable_charges": [1, 0, -1], "transition_levels": [{"charges": "+1/0", "above_valence_band_eV": 7.17, "below_conduction_band_eV": 2.3}, {"charges": "0/-1", "above_valence_band_eV": 8.62, "below_conduction_band_eV": 0.85}]}, "ground_state": {"method": "r²SCAN", "program": "our DFT code", "energy_above_hull_meV_per_atom": 0, "magnetic_order": "none"}, "notes_on_the_results": {"notes": ["Charges from +1 to −1 were calculated, in a supercell of 120 atoms whose images lie 12.4 Å apart. There, at one mean-value k-point, away from Γ, VASP relaxed seven defect structures with PBEsol, and then, with r²SCAN, the best at each charge that the defect held. A relaxation stops, often at its first step in the second functional, once it is predicted to gain under 4 meV more in the first or 8 meV in the second, and that gain is counted. One that runs out of steps may have up to 50 meV left. The size correction (after Kumagai and Oba) uses a static permittivity of 7.4 to 13.1 by axis. Of two sites it is on the one that is lowest at a charge of +1, by 0.16 eV in PBEsol. Its other charges were started only there, and on another site its levels may differ.", "As the Fermi level rises through the gap, the defect's charge goes from +1 to 0, then −1. (+1/0) lies 7.17 eV above the valence-band top and 2.30 eV below the conduction-band bottom. (0/−1) lies 8.62 eV above the valence-band top and 0.85 eV below the conduction-band bottom.", "Counting from the valence-band top, the study from r²SCAN's energies, in HSE06's gap of 6.7 eV, has (+1/0) at 5.34 eV; (0/−1) at 6.61 eV. That puts (+1/0) 1.39 eV and (0/−1) 0.12 eV below HSE06's conduction-band bottom. Not all of that study's levels are settled.", "At a charge of +1, its nearest Ca (at first 2.17 Å away) moves about 0.1 Å outwards, and its 3 nearest Na (at first 2.20 to 2.28 Å away) move about 0.25 Å outwards. At a charge of 0, with one unpaired electron and 40% of the atoms' spin on one Ca and one Na, its nearest Ca (at first 2.17 Å away) moves about 0.05 Å inwards, and its 3 nearest Na (at first 2.20 to 2.28 Å away) move about 0.05 Å outwards. At a charge of −1, its nearest Ca (at first 2.17 Å away) moves about 0.05 Å inwards, and its 3 nearest Na (at first 2.20 to 2.28 Å away) move by under 0.05 Å on average.", "In the study in r²SCAN, the last electron at a charge of −1 is bound hardly more deeply, if at all, than one that traps itself in the perfect crystal, which gains 1.04 eV with its self-interaction avoided. So it may belong or pass to the host, and that charge may not be stable."]}, "run_times": {"this_property": ["Our DFT code, r²SCAN DFPT permittivity and Born charges with their ground state (60 atoms, 16 k-points, further k-points of its own for the field's response): 95 s on 16 vCPUs (Intel Xeon).", "Our DFT code, RPA@r²SCAN dielectric matrix at one q-point with its ground state (60 atoms, 2 k-points, 3,192 empty bands, 100 eV screening cutoff): 17 min on 16 vCPUs (Intel Xeon).", "Our DFT code, DD-RSH-CAM single point (60 atoms, 12 k-points): 4.0 min on 32 vCPUs (Intel Xeon).", "Our DFT code, DD-RSH-CAM's screened stand-in single point with band energies (60 atoms, 12 k-points, bands at 3 k-points): 7.0 min on 32 vCPUs (Intel Xeon).", "Our DFT code, r²SCAN single point (60 atoms, 16 k-points): 8 s on 16 vCPUs (AMD EPYC).", "Our DFT code, HSE06 single point with band energies (60 atoms, 12 k-points, bands at 3 k-points): 5.2 min on 32 vCPUs (Intel Xeon).", "Our DFT code, r²SCAN single point with band energies (60 atoms, 36 k-points, bands at 4 k-points): 39 s on 16 vCPUs (Intel Xeon).", "Our DFT code, r²SCAN DFPT Γ-point phonons, permittivity and Born charges with their ground state (60 atoms, 16 k-points, further k-points of its own for the field's response): 7.2 min on 16 vCPUs (Intel Xeon).", "pydefect, finite-size charge corrections, 8 runs: 2 to 4 s each on 4 vCPUs (AMD EPYC), summing to 21 s.", "Its runs, timed or not, include those on the perfect crystal, and the semilocal search for the defect's structures."]}}